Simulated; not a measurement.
{"formula": "InSe", "space_group": "I4/mmm", "property": "dilute substitutional solute", "of": {"solute": "Cu"}, "method": {"name": "r²SCAN supercell, relaxed in a fixed cell and corrected for its strain", "program": "dft", "known_error": "In pure non-magnetic metals, plain r²SCAN missed 22 measured heats of solution by 0.13 eV on average and up to 0.5, 32 changes of volume by 0.6 Å³ and up to 3.8, with transition metals' the worst, and 18 bindings with a vacancy by 0.07 eV and up to 0.2, and all three heats at saturation were 0.3 to 0.7 eV too high; no compound was checked."}, "notes": ["One atom of Cu took the place of one of In or Se in a supercell of 48 atoms that repeats every 11.5 Å, and the atoms were relaxed in the fixed cell. Each of two unlike sites was calculated."], "caution": "Some of these results are doubtful; see the notes after them.", "values": {"heat_of_solution_from_its_element_eV": null, "heat_of_solution_at_saturation_eV": null, "change_of_volume_Å3_per_solute_atom": null}, "structure": {"cell": {"a": 4.173, "c": 11.504}, "sites": [["In", "4e", 0, 0, 0.1228], ["Se", "4e", 0, 0, 0.3528]], "relaxed_in": "r²SCAN", "starting_structure": "a calculated one from the Materials Cloud three-dimensional crystals database, as copied in the data set Massive Atomic Diversity"}, "ground_state": {"method": "r²SCAN", "program": "dft", "energy_above_hull_meV_per_atom": 76, "magnetic_order": "none"}, "notes_on_the_results": {"notes": ["With the Cu on In, a check fails. The crystal itself has a lower form, into which the defect lets it relax. With the atom put back, the supercell of 48 atoms relaxes to 9 meV per atom under the crystal, or 0.44 eV in all. There In has moved furthest, by 0.39 Å, and to within 0.1 Å the space group is C2/m. In a metal, so small a gain may come from the sampling of k-points. With the Cu on Se, a check fails. Of the 25 atoms over 5.4 Å away, it moves 1 by more than the 0.5 Å that is allowed. The largest such move is In's 0.72 Å, so the supercell may be too small for it, or the crystal unstable. The crystal itself has a lower form, into which the defect lets it relax. With the atom put back, the supercell of 48 atoms relaxes to 9 meV per atom under the crystal, or 0.44 eV in all. There In has moved furthest, by 0.38 Å, and to within 0.1 Å the space group is C2/m. In a metal, so small a gain may come from the sampling of k-points. So the numbers below are only as calculated, and none counts as a value.", "Its heat of solution on In is 1.61 eV, counted from fcc Cu (space group Fm-3m). That is for the growth of the host that favours the solute most, with a chemical potential, counted from the element at 0 K, of −0.24 eV for In, in equilibrium with solid In₄Se₃ from the Materials Project and solid In₇Se₁₀ (structure by analogy). The heat would be 1.67 eV on Se, in the growth that favours each. At saturation the heat on In is 1.63 eV, with chemical potentials, counted from the elements at 0 K, of −0.02 eV for Cu and −0.24 eV for In, in equilibrium with solid In₄Se₃ from the Materials Project, solid In₇Se₁₀ (structure by analogy) and solid CuIn₅Se₈ (structure by analogy). That heat depends on how stable solid In₇Se₁₀ and solid CuIn₅Se₈ really are, for which only a predicted structure was used. The higher the heat at saturation, the less dissolves.", "With the Cu on In, relaxing moves the nearest atoms: 5 Se by between 0.54 Å inwards and 0.14 Å outwards; 1 In by 0.23 Å inwards. The Cu ends 0.23 Å off the site, and as nearest neighbours has 5 Se at 2.43 to 3.11 Å and 1 In at 2.81 Å. By the cell's stress and the host's bulk modulus, each atom of Cu would shrink the crystal by 12.9 Å³, or 51% of a mean atom's volume. For the fixed cell's strain, 0.02 eV has been taken off its energy there. One Se lies 8.0 Å away, about as far as the supercell reaches, yet its bond to one In, which is 6.5 Å from the defect, goes from 3.21 to 3.34 Å. So the distortion may be that of the defect and its copies together, and a lone one's may differ. The solute is set against the supercell relaxed without it, which lies 0.44 eV under the undistorted crystal. The Cu has next to no moment.", "No site between the atoms was calculated. Each cell was relaxed again after the Cu had been pushed 0.3 Å off its place, so that no symmetry could hold it. That lowered the cell's energy by 0.27 eV for the lone Cu on In and 0.17 eV for the lone Cu on Se, and the results above are for those forms. A lower form may still have been missed. Zero-point motion and the entropy of vibrations are left out.", "Only the neutral solute was calculated. The host's bands only touch or overlap slightly, so the real crystal may have a gap, and a charged solute may then cost less.", "The remaining notes are on the crystal's structure and ground state.", "The crystal lies 76 meV per atom above another structure of this formula, one from the Materials Project in space group P6_3/mmc.", "The ground state's bands, in r²SCAN, touch or overlap only slightly, and that functional can close a real gap."]}, "run_times": {"this_property": ["Choice of a supercell: 4 s on 16 vCPUs (AMD EPYC).", "r²SCAN single point, 3 runs (4 atoms, 1,500 k-points): 16 to 21 s each on 4 vCPUs, summing to 57 s.", "r²SCAN single point, 10 runs (48 atoms): from 46 s (16 k-points, spin-polarised) to 4.3 min (5×5×5 k-mesh) on 16 vCPUs (AMD EPYC), summing to 22 min.", "r²SCAN relaxation in a fixed cell, 8 runs (48 atoms, 16 k-points): from 38 s (6 steps) to 2.1 min (11 steps) on 16 vCPUs (AMD EPYC), summing to 10 min.", "Together these used 8.6 vCPU-hours.", "Its runs, timed or not, include those on the perfect crystal, but not any shared ones behind its elements' energies and its competing phases."]}}